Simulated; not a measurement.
{"formula": "Ti2IrPd5", "space_group": "Pbam", "property": "orbital make-up of the electronic states", "method": {"name": "r²SCAN, with Löwdin's projections of the states", "program": "our DFT code", "known_error": "In our tests on 61 crystals, our DFT code and VASP agreed within 0.05 eV on a centre and 1 point on a share nine times in ten, but another choice of orbitals often changes a share by 10 to 60% of itself, and typically moves a centre by 0.1 eV, or by 0.3 for an early metal's d and 0.7 for a metal's p."}, "notes": ["Our DFT code projects the states on free atoms' orbitals, made orthogonal by Löwdin's method, and our own script averages over energy, so counts and shares are approximate.", "A shell's centre is the mean energy of the middle 80% of its filled states, over all its element's atoms, and its marks are the means around their 10% and 90% points. Its count includes its share of the bonds, so a formally empty shell has one too.", "Energies are from the Fermi level, and states are counted down to −12 eV, or −17 for Ti 3d. A shell may have gaps between its marks, so its centre is a mean and needn't be a level. Weight in a distant band can pull a mark far out, and the centre too.", "Densities of states are of both spins, and are converged to about 5%, except beside narrow peaks and in dips. Those at the Fermi level are averaged over about 0.1 eV, so beside a steep edge they take in its tail.", "The rest of the states lies in shells that aren't named, such as most elements' outer s, or in no orbital, as between the atoms. Most metals' empty p shells aren't projected on, so their neighbours' counts and shares take in part of that weight.", "These states are calculated without spin–orbit coupling, which would split Ir 5d."], "structure": {"cell": {"a": 5.523, "b": 11.042, "c": 3.853}, "sites": [["Ti", "4g", 0.2331, 0.119, 0], ["Ir", "2b", 0, 0, 0.5], ["Pd", "2d", 0, 0.5, 0.5], ["Pd", "4g", 0.2461, 0.3743, 0], ["Pd", "4h", 0.0085, 0.7496, 0.5]], "relaxed_in": "r²SCAN", "starting_structure": "a calculated one from the Alexandria database"}, "values": {"filled_shells": {"Ti 3d": {"electrons_per_atom": 2.7, "centre_eV": -2.64, "lower_mark_eV": -5.2, "upper_mark_eV": -0.6}, "Ir 5d": {"electrons_per_atom": 8.0, "centre_eV": -2.95, "lower_mark_eV": -5.2, "upper_mark_eV": -0.7}, "Pd 4d": {"electrons_per_atom": 9.2, "centre_eV": -3.32, "lower_mark_eV": -5.2, "upper_mark_eV": -1.2}}, "states_at_the_fermi_level_per_eV_per_atom": 0.44, "mean_states_per_eV_per_atom_in_ranges_from_the_fermi_level": {"−1.5 to 0 eV": 0.86, "−0.3 to 0 eV": 0.58, "0 to 0.3 eV": 0.28, "0 to 1.5 eV": 0.94}, "shares_at_the_fermi_level_percent": {"Pd 4d": 50, "Ir 5d": 22, "Ti 3d": 16, "the rest": 12}, "states_at_the_fermi_level_per_eV_per_atom_of_its_element": {"Ti 3d": 0.27, "Ir 5d": 0.76, "Pd 4d": 0.35}}, "ground_state": {"method": "r²SCAN", "program": "our DFT code", "energy_above_hull_meV_per_atom": 32, "magnetic_order": "none"}, "notes_on_the_results": {"notes": ["Within 1.5 eV of the Fermi level the density of states, per eV and atom and averaged over about 0.1 eV, is highest (2.04) at +1.00 eV. Within 1.5 eV of the Fermi level it is lowest (0.069) at +0.45 eV."]}, "run_times": {"this_property": ["Our DFT code, r²SCAN single point with density of states (16 atoms, 252 k-points, 1,224-point k-mesh for the density of states): 82 s on 16 vCPUs (Intel Xeon)."]}}